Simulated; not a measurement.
{"formula": "CuVO3F", "space_group": "P-1", "property": "altermagnetism and spin splitting", "method": {"name": "r²SCAN+U (U = 3 eV on Cu and 1 eV on V)", "program": "dft", "known_error": "Its classing of a given order agreed with a second analysis for all 137 antiferromagnets in our tests, so it is as sure as the calculated order and structure."}, "notes": ["These values belong to the calculated collinear order, which may well not be the real one, and another order would have others.", "The remaining notes are on the crystal's structure and ground state.", "In our tests on ten oxides and oxychlorides of divalent Cu, the gap in r²SCAN with a U missed measured ones by 0.4 eV on average, and was from 1.0 too narrow to 0.4 too wide.", "r²SCAN+U can choose the wrong magnetic order, or give one to a crystal that really has none."], "values": {"is_altermagnet": false, "largest_spin_moment_within_a_sphere_μB": 0.74}, "structure": {"cell": {"a": 3.505, "b": 6.375, "c": 6.399, "alpha": 67.59, "beta": 87.94, "gamma": 83.44}, "sites": [["Cu", "2i", 0.2155, 0.3432, 0.205], ["V", "2i", 0.2416, 0.1683, 0.7869], ["O", "2i", 0.1898, 0.3939, 0.8859], ["O", "2i", 0.2234, 0.3062, 0.5146], ["O", "2i", 0.2526, 0.9166, 0.1445], ["F", "2i", 0.3083, 0.8571, 0.742]], "relaxed_in": "r²SCAN+U (U = 3 eV on Cu and 1 eV on V)", "starting_structure": "a calculated one from the Open Quantum Materials Database"}, "ground_state": {"method": "r²SCAN+U", "program": "dft", "energy_above_hull_meV_per_atom": 0, "magnetic_order": "antiferromagnetic"}, "notes_on_the_results": {"notes": ["In the calculated order, spins are opposed in all of the Cu–Cu pairs at 2.96 Å and in all at 3.38 Å. The real crystal's pattern can be another.", "It isn't an altermagnet, since an inversion takes one spin's atoms to the other's, which makes the two spins' bands the same at every k-point. None of the orders that were searched is one."]}}